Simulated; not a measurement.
{"fragment": "cyclo[CH2CH2CH2CHCH]", "formula": "C5H8", "face": "tetragonal MoSi₂(112)", "about": "Part of a network of reactions for the thermal atomic layer deposition of MoSi2 on itself. The slab was cut from the crystal at rev-vdW-DF2's lattice (a = 3.215, c = 7.867 Å), and is 8.3 Å thick, with its lowest 57% of atoms held and Si outermost. In rev-vdW-DF2 it had the lowest surface energy of 19 endings of 9 low-index faces that aren't polar, each in its smallest cell, at chemical potentials midway between those of the film's equilibria with its two neighbouring solids. In rev-vdW-DF2's tests of this slab with Cl, CO and an adatom, a finer k-mesh than the energies' moved an energy of adsorption by up to 0.02 eV (1.8%), a wider cell (where the site was the same) by 0.03 eV (2.3%), and more held layers by 0.09 eV (7.4%), where the percentages are of those energies' mean size. Its outer atoms shift off their symmetric places, in patterns that lie within 0.02 eV a cell of one another. The film is taken to be this form of the crystal, though it may grow in another, or be amorphous.", "method": "Plane-wave PAW DFT. rev-vdW-DF2 made the structures and vibrations, from starts that learned potentials proposed, and r²SCAN+rVV10, optB88-vdW and RPBE are single points on those structures. optB88-vdW is close kin to rev-vdW-DF2, so their agreement shows little, and RPBE has no dispersion, so it binds large fragments too weakly. A star marks what is adsorbed. Each fragment is alone in its cell on a clean face, where a film that grows is crowded and rough. Energies are electronic, with no zero-point energy unless they say so. The slab is Mo24Si60, with its lowest 48 atoms held, in a cell of 1.24 nm² by 25 Å, with a dipole correction. Its k-mesh is 2×2 shifted for structures and 3×3 for energies, which are extrapolated from a Gaussian smearing of 0.2 eV. Each energy had a search for lower electronic states. rev-vdW-DF2's also tested for a magnet, and the other methods have spin only where it found one. Free molecules and solids were relaxed in rev-vdW-DF2 too, in cells and meshes of their own, and each method has one cutoff for them and the slab. Atoms count as bonded within 1.22 times the sum of their covalent radii plus 0.1 Å, and hollows of different stacking aren't told apart. Wavenumbers are with the slab held still, so by the reduced mass the stretch of a bond to one of its atoms is too low, by up to about half where that atom is much the lighter.", "search": "The learned potential PET-MAD relaxed 112 starts, which were made by docking it at random sites. It then tried 96 changes to the lowest. Another learned potential relaxed 144 more starts. DFT relaxed 4 of the proposed structures.", "known_errors": ["Against 9 binding energies of H, O and small molecules on Ru, Rh and Ir, derived from measurements, the mean absolute error was 0.33 eV (29% of the mean size) in rev-vdW-DF2, 0.49 (43%) in r²SCAN+rVV10, 0.33 (29%) in optB88-vdW and 0.29 (25%) in RPBE. In rev-vdW-DF2, all of them were too strong. RPBE's error is mostly that of NH₃ and two alkanes, which it binds too weakly or not at all. In rev-vdW-DF2, 7 differences between them of over 0.2 eV (0.61 on average) were 25% off, and 100% had the right sign. So rev-vdW-DF2 missed our pass mark (0.2 eV and 25%, with differences under 50% off and 85% right in sign). Trends between faces are barely tested. No measured case had a halogen, a precursor or a large ligand, or was on Mo or a compound.", "A random 75 early fragments were searched again, about three times as hard and from another seed. In rev-vdW-DF2 that found a state over 0.1 eV lower (3% of a mean formation energy) in 6 of them, by at most 0.8 eV. The larger ones among them had had about 50 to 65 starts on PET-MAD, where later ones have 112."], "adsorption_energy_eV": {"reaction": "cyclo[CH2CH2CH2CHCH](g) → cyclo[CH2CH2CH2CHCH]*", "rev-vdW-DF2": -1.38, "r²SCAN+rVV10": -1.55, "optB88-vdW": -1.39, "RPBE": -0.41, "range": "1.14 eV, 96% of their mean size (0.17 eV without RPBE)", "signs": "agree"}, "formation_energy_eV": {"reaction": "5 CH4(g) → cyclo[CH2CH2CH2CHCH]* + 6 H2(g)", "rev-vdW-DF2": 3.43, "r²SCAN+rVV10": 3.88, "optB88-vdW": 3.41, "RPBE": 4.96, "range": "1.55 eV, 40% of their mean size (0.47 eV without RPBE)", "signs": "agree"}, "desorption": {"about": "Whole, by detailed balance with an ideal gas, assuming that every collision sticks with no barrier, on 15 sites a nm². It may react sooner. The adsorbate's atoms vibrate harmonically on a rigid slab, with imaginary modes and those under 50 cm⁻¹ raised to that, which understates the entropy of what is loosely bound.", "°C": [200, 300, 400], "rev-vdW-DF2_zero_point_change_on_adsorbing_eV": 0.05, "free_energy_of_adsorption_at_10_Pa_eV": {"rev-vdW-DF2": [0.03, 0.32, 0.6], "r²SCAN+rVV10": [-0.14, 0.14, 0.42], "optB88-vdW": [0.02, 0.3, 0.58]}, "log10_rate_constant_per_s": {"rev-vdW-DF2": [4.3, 6.7, 8.4], "r²SCAN+rVV10": [2.5, 5.2, 7.1], "optB88-vdW": [4.2, 6.6, 8.3], "range": [1.8, 1.5, 1.3]}, "unbound_at_this_structure_or_too_weakly_bound_for_a_rate_in": ["RPBE"]}, "in_rev-vdW-DF2": {"bonded": "C to 1 Si (×2)", "bonds_to_the_slab_Å": {"C1–Si(s)": [1.97], "C3–Si(s)": [1.91]}, "own_bonds_Å": {"C1–C3": 1.56, "C3–C5": 1.54, "C5–C8": 1.53, "C1–C11": 1.56, "C8–C11": 1.53}, "bader_charge_e": -1.14, "bader_charges_e": {"C1": -0.58, "C3": -0.62, "C5": 0.04, "C8": 0.05, "C11": 0.03}, "work_function_eV": {"clean": 4.58, "with_it": 4.22}, "largest_move_of_a_slab_atom_Å": 0.55, "wavenumbers_cm-1": "63 84 141 189 231 259 412 534 579 692 827 845 856 892 909 965 995 1016 1034 1057 1138 1166 1186 1232 1247 1279 1290 1291 1418 1432 1443 2894 2911 2933 2934 2948 2982 2988 2992", "poses_and_their_eV_above_it_on_the_structures_mesh": [["C to 1 Si (×2)", 0.0], ["C to 1 Si (×2)", 0.07], ["C to 1 Si (×2)", 0.14]], "structure_Å": "C1 0.00 0.00 1.47; H2 0.08 1.09 1.62; C3 1.36 -0.70 1.80; H4 2.04 0.03 2.27; C5 1.02 -1.83 2.79; H6 0.72 -2.74 2.24; H7 1.87 -2.08 3.44; C8 -0.20 -1.28 3.55; H9 -0.76 -2.06 4.09; H10 0.12 -0.52 4.27; C11 -1.04 -0.64 2.43; H12 -1.77 0.11 2.79; H13 -1.63 -1.43 1.93; Si(s) -0.67 -0.33 -0.36; Si(s) 2.08 -1.18 0.10"}, "run_times": ["a search for a fragment's poses with the learned potential PET-MAD (97 atoms): 524 s on 16 vCPUs (AMD EPYC).", "relaxations with a learned potential, and not DFT (97 atoms): 27 s on one shared H100.", "rev-vdW-DF2 relaxation of a slab, 5 runs (84 to 97 atoms): 23 to 1,274 s each on 16 vCPUs (AMD EPYC, Intel Xeon).", "rev-vdW-DF2 single point on a slab, with a search for lower electronic states, 3 runs (84 to 97 atoms): 16 to 406 s each on 16 vCPUs (AMD EPYC, Intel Xeon).", "r²SCAN+rVV10 single point on a slab, with a search for lower electronic states, 2 runs (84 to 97 atoms): 92 to 268 s each on 16 vCPUs (AMD EPYC, Intel Xeon).", "optB88-vdW single point on a slab, with a search for lower electronic states, 2 runs (84 to 97 atoms): 29 to 41 s each on 16 vCPUs (AMD EPYC).", "RPBE single point on a slab, with a search for lower electronic states, 2 runs (84 to 97 atoms): 41 to 88 s each on 16 vCPUs (AMD EPYC, Intel Xeon).", "rev-vdW-DF2 force constants of an adsorbate by finite differences in the DFT code, 3 runs (97 atoms): 319 to 479 s each on 16 vCPUs (AMD EPYC)."]}